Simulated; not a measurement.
{"formula": "KNiCl3", "space_group": "P6_3cm", "property": "lattice thermal conductivity", "of": {"temperature_K": 300}, "method": {"name": "the phonons' Boltzmann equation with three-phonon, four-phonon and isotope scattering but none by spins, and wave-like tunnelling between branches, on forces from r²SCAN+U", "program": "The DFT code, phono3py 4.13 and FourPhonon 1.3, with our own scripts for the force constants", "known_error": "In our tests near 300 K, some in PBEsol, crystals that were too anharmonic for this method or had imaginary modes came out at 0.3 to 4 times the measured value."}, "notes": ["An element's sites are numbered in the order in which the structure lists them.", "Wavevectors q are in the reciprocal axes of the conventional cell.", "The remaining notes are on the crystal's structure and ground state.", "In our tests on five chlorides and bromides, the gap in r²SCAN with a U was up to 1.5 eV too narrow.", "r²SCAN+U can choose the wrong magnetic order, or give one to a crystal that really has none."], "caution": "Some of these results are doubtful; see the notes after them.", "values": {"conductivity_W_per_m_K": null}, "structure": {"cell": {"a": 11.813, "c": 5.988}, "sites": [["K", "6c", 0.3355, 0, 0], ["Ni", "2a", 0, 0, 0.1587], ["Ni", "4b", "1/3", "2/3", 0.3157], ["Cl", "6c", 0.1604, 0, 0.4058], ["Cl", "12d", 0.1737, 0.5056, 0.5677]], "relaxed_in": "r²SCAN+U (U = 2.4 eV on Ni)", "starting_structure": "a measured one from the Crystallography Open Database"}, "ground_state": {"method": "r²SCAN+U", "program": "dft", "energy_above_hull_meV_per_atom": 0, "magnetic_order": "antiferromagnetic"}, "notes_on_the_results": {"notes": ["The conductivity isn't settled, since at 300 K the calculated widths of its phonons are on average 12.5% of their frequencies, and we trust this perturbation theory only up to 8%. Without four-phonon scattering, whose calculated rates are unsure once they are so high, the mean width would be 8.2%. The fitted force constants give no imaginary phonon.", "The solution itself came to 0.75 W/(m K), as a mean over directions. That and the figures below may be far off, and count as no values. In our tests, crystals that were too anharmonic mostly came out at 0.4 to 0.9 times their measured conductivities, but CuI at 4 times. The force constants were fitted to the forces in 48 randomly displaced supercells, with Born charges found by perturbation theory with PBEsol+U, on the crystal as relaxed in that, with a U of 6.2 eV on Ni.", "By direction, the solution came to 0.32 W/(m K) in the plane of a and b, and 1.62 along c.", "The forces are those of the antiferromagnetic state that was calculated, at 0 K. Its spins then have less symmetry than the crystal, so the fit averages the force constants over their domains, and misses the harmonic forces by 0.4%. Heat that the spins carry is left out, and so is their scattering of phonons. That scattering would lower the lattice's part, above all where the spins are disordered. In our test at 300 K, MnF₂, MnO and MnTe, and NiO and Fe₂O₃ with a U, came out at 0.7 to 1.4 times their measured conductivities, but Cr₂O₃ at 3.4 times.", "The heat capacity is 1.63 MJ/(m³ K). In displacements as large as classical thermal motion's, the cubic forces are 25% of the harmonic ones. The strongest bonds set that figure, which says little of a loosely held atom. Over all the modes, most of which carry little heat, the phonons' widths are on average 12.5% of their frequencies, and would be 8.2% without four-phonon scattering. Four-phonon collisions make 25% of the scattering of those that carry the heat.", "Half of the heat is carried by phonons below 92 cm⁻¹, and nine tenths below 217, in a spectrum that reaches 289. Half is carried by free paths of over 2.4 nm, in modes that hold 2.9% of the heat capacity. Half is carried by phonons that are faster than 2.2 km/s, and half by those that live longer than 0.91 ps. These medians follow whichever modes still carry the heat, so more scattering can raise them. Those figures are of the mean over directions. In the worst one, half of the heat is carried by modes that hold 0.19% of the heat capacity, and the carriers' velocities have a median component that way of 1.3 km/s, and their lifetimes a median of 3.3 ps. In the best, those are 3.1%, 2.2 km/s and 0.79 ps.", "By frequency, in steps of 25 cm⁻¹ from zero, the shares of the heat are 13, 25, 9, 4, 13, 10, 7, 4, 8 and 4%, with 3% above 250. By branch, counted from the lowest at each wavevector, the first 6 carry 6, 11, 1, 11, 5 and 1%, and the other 84 together 65%.", "These are the 8 modes with the largest shares of the heat on this mesh of 225 wavevectors, each with its number of equivalent wavevectors, its frequency, speed and lifetime, and their joint share: branch 4 at q = (0, 0, 1/9), ×2, 27 cm⁻¹, 4.2 km/s, 12 ps, 4.1%; branch 4 at q = (1/5, 0, 1/9), ×12, 30 cm⁻¹, 3.5 km/s, 3.4 ps, 4.0%; branch 5 at q = (1/5, 0, 0), ×6, 22 cm⁻¹, 3.3 km/s, 5.2 ps, 3.1%; branch 2 at q = (1/5, 0, 1/9), ×12, 21 cm⁻¹, 2.3 km/s, 5.4 ps, 2.7%; branch 2 at q = (1/5, 1/5, 1/9), ×12, 28 cm⁻¹, 2.7 km/s, 3.9 ps, 2.2%; branch 2 at q = (1/5, 0, 0), ×6, 13 cm⁻¹, 1.9 km/s, 8.5 ps, 1.7%; branch 1 at q = (1/5, 0, 1/9), ×12, 15 cm⁻¹, 1.7 km/s, 4.6 ps, 1.3%; branch 5 at q = (1/5, 0, 1/9), ×12, 35 cm⁻¹, 4.1 km/s, 1.1 ps, 1.3%. The modes nearest Γ also stand for the longer waves that the mesh misses, so their shares, and those of the lowest frequencies, depend on the mesh. The four-phonon rates are sampled at random, so the lifetime and share of a mode that is scattered mostly that way can be far off.", "It would be 27% higher without four-phonon scattering, 3% higher with one isotope of each element, and the same by relaxation times. Tunnelling between modes gives 33% of it, or 0.25 W/(m K), which is left out of the shares of the heat above. Our own correction for the longest sound waves, which phono3py's mesh samples poorly, gives 5% of the conductivity. In grains of 100 nm, whose walls scatter every phonon, it is 0.72 W/(m K), or 96% as much. That includes 0.25 W/(m K) of tunnelling, which was calculated again with the walls' scattering added to the modes' widths. Of the heat in those grains, tunnelling aside, half is carried below 104 cm⁻¹ and nine tenths below 219, and the lowest three branches carry 17%. With tunnelling, the conductivity within such a grain is 0.30 W/(m K) along a, 0.30 along b and 1.55 along c. Tunnelling isn't calculated again for the mean values without four-phonon scattering and with one isotope of each element, but is held at 0.25 W/(m K).", "By the fitted force constants, the lowest optical mode at Γ is 8 cm⁻¹, moving the atoms mostly perpendicular to c, with 100% of its kinetic energy on Cl (53% on Cl2 and 46% on Cl1); and the lowest mode of the waves that double the cell, at M, is 16 cm⁻¹, moving the atoms mostly along c, with 59% of its kinetic energy on Cl (52% on Cl2) and 32% on Ni (28% on Ni2). Under 40 cm⁻¹ the fit can be off by tens of cm⁻¹, and can hide a weak instability. A mode can be low because its atoms are heavy, so these shares needn't show which atom is held most loosely.", "At 300 K its phonons are strongly damped. Heat then also shifts their frequencies, which is left out, and can change the value by a third or more.", "In its harmonic spectrum, by frozen waves, a mode at Γ or on the zone's boundary is too soft, beside the calculation's noise, to be sure of its frequency or that it's real.", "The remaining notes are on the crystal's structure and ground state.", "In rougher runs, whose k-points may differ, another magnetic order lies only 2.3 meV per Ni above the one that is given, and has a gap in r²SCAN+U that is about 0.3 eV narrower."]}, "run_times": {"this_property": ["Drawing of randomly displaced supercells: 2 s on 4 vCPUs (AMD EPYC).", "r²SCAN+U single point, 52 runs (spin-polarised): from 16 s (90 atoms, 1 k-point) to 73 s (150 atoms, 2 k-points) on 16 vCPUs (AMD EPYC), summing to 32 min.", "PBEsol+U single point (30 atoms, 16 k-points, spin-polarised): 23 s on 4 vCPUs (AMD EPYC).", "PBEsol+U single point (30 atoms, 112 k-points, spin-polarised): 47 s on 16 vCPUs (AMD EPYC).", "PBEsol+U relaxation (30 atoms, 16 k-points, spin-polarised, 5 steps): 19 s on 16 vCPUs (AMD EPYC).", "PBEsol+U single point with band energies, 2 runs (30 atoms, 112 k-points, spin-polarised): 63 s (bands at 35 k-points) and 85 s (bands at 51 k-points) on 16 vCPUs (AMD EPYC).", "PBEsol+U DFPT permittivity and Born charges with their ground state (30 atoms, 16 k-points, further k-points of its own for the field's response, spin-polarised): 62 s on 16 vCPUs (AMD EPYC).", "phono3py and FourPhonon, phonon Boltzmann transport with three-phonon scattering and randomly sampled four-phonon processes, after a fit of force constants to given forces (30 atoms, 225 three-phonon q-points): 6.8 min on 16 vCPUs (AMD EPYC).", "Together these used 12 vCPU-hours."]}}